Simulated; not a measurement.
{"step": "Mo(N(CH3)2)4* → Mo(CH3NCH2)(N(CH3)2)3* + H*", "covered_by": "H*, 8 in the cell, or 4.6 a nm²", "face": "Mo(110)", "about": "Part of a network of reactions for the thermal atomic layer deposition of Mo on itself. The slab was cut from the crystal at rev-vdW-DF2's lattice (a = 3.149 Å), and is 6.7 Å thick, with its lowest 50% of atoms held. In rev-vdW-DF2's tests of this slab with Cl, CO and an adatom, a finer k-mesh than the energies' moved an energy of adsorption by up to 0.03 eV (1.5%), a wider cell (where the site was the same) by 0.02 eV (0.8%), and more held layers by 0.02 eV (0.9%), where the percentages are of those energies' mean size. ", "method": "Plane-wave PAW DFT in our DFT code. rev-vdW-DF2 made the structures and vibrations, from starts that learned potentials proposed, and r²SCAN+rVV10, optB88-vdW and RPBE are single points on those structures. optB88-vdW is close kin to rev-vdW-DF2, so their agreement shows little. RPBE has no dispersion, so it binds large fragments too weakly, to the slab and to each other. A star marks what is adsorbed. Energies are electronic, with no zero-point energy unless they say so. PET-MAD ran with D3 dispersion. The slab is Mo100, with its lowest 50 atoms held, in a cell of 1.75 nm² by 25 Å, with a dipole correction. Its k-mesh is 2×2 shifted for structures and 3×3 for energies, which are extrapolated from a Gaussian smearing of 0.2 eV. Each energy had a search for lower electronic states. rev-vdW-DF2's also tested for a magnet, and the other methods have spin only where it found one. In a bond or a structure the slab's atoms are marked (s) and the layer's (l), and z is from the slab's highest atom under the layer alone. Atoms count as bonded within 1.22 times the sum of their covalent radii plus 0.1 Å, and hollows of different stacking aren't told apart. Wavenumbers are with the slab held still, so by the reduced mass the stretch of a bond to one of its atoms is too low, by up to about half where that atom is much the lighter. The layer is held still too, so the stretch of a heavy atom's bond to one of its light atoms can be several times too low. The layer's copies are spectators, and whatever the equation names is added to them. Every structure has that same count, which stay whole on the slab but are arranged anew, and its energy is taken against the layer alone, as its own search arranged it, which needn't be the lowest way. What is added can squeeze the spectators into the rest of a small cell, which can cost more than on a wide face at this coverage. Only a metal atom that is added, bare or in a complex, may bond to spectators, and not if one of its ligands is their like. Any other bond to one counts as another species, and so as another step. Whether such a layer would form, or last at a process's temperature, isn't tested here. Each reactant and product is at its lowest found, in a cell of its own with the whole layer. But Mo(N(CH3)2)4* was sought by landing the free molecule, so a lower form may lie behind a barrier. A path may pass through such a form, and the values still count from the given one.", "the_layer_alone_in_rev-vdW-DF2": {"copies_by_their_bonds": {"H to 3 Mo": 8}}, "search": "The learned potential PET-MAD began 18 scans and 40 guesses with the bonds half made, tried tops in 112 further arrangements of the spectators, and refined the lowest. DFT tried 3 of its lowest paths, and a lower one may exist. Moves between sites, of the spectators too, are taken to be faster than the step.", "known_errors": ["Against 15 barriers of small molecules on Ru, Rh, Ir and NiAl, derived from measurements (three are those of functionals that match molecular beams, one of them RPBE), the mean absolute error was 0.41 eV (46% of the mean size) in rev-vdW-DF2, 0.50 (55%) in r²SCAN+rVV10, 0.35 (39%) in optB88-vdW and 0.16 (18%) in RPBE. On average rev-vdW-DF2 put the 7 from the gas 0.56 eV (77%) too low, the 5 splittings on the surface 0.29 eV (31%) too low and the 3 recombinations 0.28 eV (22%) too high. In rev-vdW-DF2, 29 differences between them of over 0.2 eV (0.87 on average) were 58% off, and 86% had the right sign. So rev-vdW-DF2 missed our pass mark (0.2 eV and 25%, with differences under 50% off and 85% right in sign). RPBE met it. Trends between faces are barely tested. No measured case had a halogen, a precursor or a large ligand, or was on Mo or a silicide.", "In all 26 whole reactions that were checked against tabulated enthalpies (of metal halides, carbonyls and RuO₄), all four methods put the way from the gaseous precursor to the film too far uphill, by a mean 1.6 to 1.9 eV a molecule (47% to 57% of the mean size). Their spread doesn't show this error, and how it's shared among the steps is unknown.", "That check is of clean faces. Among spectators only two values were checked, water's binding among O on Ru and CO's barrier to burning among O on Rh (with 0.44 of a layer, against the measured 0.5), and the mean absolute error was 0.18 eV (20% of the mean size) in rev-vdW-DF2, 0.33 (37%) in r²SCAN+rVV10, 0.18 (21%) in optB88-vdW and 0.27 (30%) in RPBE. These are too few for a pass.", "A lower arrangement may exist. A fragment that is no step's reactant has seldom had such a start.", "Of 161 random states and tops on covered faces, a search twice as long from another seed found one lower by over 0.1 eV for 29 (18%), by 1.12 eV at most, and only a higher one for 25. It found one for 1 of the 2 that had none.", "In 14 random cases with no spin in the narrower cells, VASP's r²SCAN+rVV10 gave the saddles' heights over their two ends within 0.008 eV of this program's on average (1.0% of their mean size), and 0.04 eV at worst."], "outcome": "The top is a saddle that was converged on DFT's forces, with a negative curvature along its mode. DFT relaxations from its two sides gave the structures before and after it. Those could stop at 0.05 eV/Å, so either may be a shelf and no true minimum.", "top_above_the_reactants_eV": {"covered": {"rev-vdW-DF2": 0.34, "r²SCAN+rVV10": 0.39, "optB88-vdW": 0.42}, "clean": {"rev-vdW-DF2": 0.39, "r²SCAN+rVV10": 0.44, "RPBE": 0.21}}, "top_above_the_free_molecule_eV": {"covered": {"rev-vdW-DF2": -3.47, "r²SCAN+rVV10": -3.83, "optB88-vdW": -3.38, "RPBE": -0.08, "range": "3.75 eV, 139% of their mean size (0.45 eV without RPBE)", "signs": "agree"}, "clean": {"rev-vdW-DF2": -3.62, "r²SCAN+rVV10": -3.97, "optB88-vdW": -3.53, "RPBE": -0.26}}, "rise_of_the_top_from_the_clean_face_eV": {"rev-vdW-DF2": 0.15, "r²SCAN+rVV10": 0.14, "optB88-vdW": 0.15, "RPBE": 0.18, "range": "0.04 eV, 26% of their mean size (0.01 eV without RPBE)", "signs": "agree"}, "entrance": "PET-MAD pressed the molecule through the layer onto the slab and lifted it off in several ways, and DFT relaxed only the highest point of the lowest one or two, with the height of its centre held and springs that keep its bonds from stretching far, which can raise it. A point whose layer then moved by over 0.8 Å is passed over, so the easiest way in may be lower. It lay 2.3 Å from the slab, and at -1.15 eV against the free molecule in rev-vdW-DF2. So no clear barrier over the gas was seen, but the potential may hide one further in.", "rates": {"about": "By transition-state theory, at kT/h over the highest in free energy of the top and the two sides, with no tunnelling, diffusion or count of equivalent paths. Where two fragments meet, a constant is per site, and is to be multiplied by both coverages. The adsorbate's atoms vibrate harmonically on a rigid slab, with imaginary modes and those under 50 cm⁻¹ raised to that, which understates the entropy of what is loosely bound. They leave out the layer's own vibrations and the entropy of its arrangements. The products apart have no energy here, so no rise to them is counted.", "°C": [200, 300, 400], "forward": {"rev-vdW-DF2_zero_point_change_to_the_top_eV": -0.15, "rev-vdW-DF2_prefactor_over_the_top_at_300_°C_per_s": "2.6e+12", "log10_rate_constant_per_s": {"rev-vdW-DF2": [10.3, 10.7, 11.0], "r²SCAN+rVV10": [9.9, 10.4, 10.7], "optB88-vdW": [9.5, 10.1, 10.5], "RPBE": [9.2, 9.8, 10.2], "range": [1.1, 0.9, 0.8], "range_without_RPBE": [0.8, 0.6, 0.5]}}, "from_the_gas": {"about": "Of an ideal gas that is trapped at every collision, and then either leaves or takes this step, on 15 sites a nm². It assumes a free way to where the path begins, which may be a ready hole in the layer, so the real chance may be orders of magnitude lower.", "collisions_per_site_and_s_at_10_Pa": [4900.0, 4400.0, 4100.0], "log10_chance_per_collision_if_the_way_in_is_free": {"rev-vdW-DF2": [0.0, 0.0, 0.0], "r²SCAN+rVV10": [0.0, 0.0, 0.0], "optB88-vdW": [0.0, 0.0, 0.0], "RPBE": [-7.6, -7.8, -8.0], "range": [7.6, 7.8, 8.0], "range_without_RPBE": [0.0, 0.0, 0.0]}}}, "in_rev-vdW-DF2": {"apart": {"Mo(N(CH3)2)4*": "Mo to 3 Mo; N to 1 Mo (×3)", "H*": "H to 3 Mo"}, "along_the_path": {"before": {"eV_against_the_top_on_the_structures_mesh": -0.35, "parting_C25–H27_Å": 1.13, "bonded": "Mo to 3 Mo; N to 1 Mo (×3)"}, "top": {"eV_against_the_top_on_the_structures_mesh": 0.0, "parting_C25–H27_Å": 1.48, "bonded": "Mo to 3 Mo; N to 1 Mo (×3); C to 1 Mo; H to 1 Mo"}, "after": {"eV_against_the_top_on_the_structures_mesh": -1.02, "parting_C25–H27_Å": 2.73, "bonded": "Mo to 3 Mo; N to 1 Mo (×3); C to 2 Mo; H to 3 Mo"}}, "at_the_top": {"bonds_to_the_slab_Å": {"Mo1–Mo(s)": [2.65, 2.89, 2.91], "N6–Mo(s)": [2.23], "N15–Mo(s)": [2.23], "N24–Mo(s)": [2.17], "C25–Mo(s)": [2.45], "H27–Mo(s)": [1.83]}, "own_bonds_Å": {"Mo1–N6": 2.09, "C2–N6": 1.47, "N6–C7": 1.48, "Mo1–N15": 2.1, "C11–N15": 1.48, "N15–C16": 1.47, "Mo1–N24": 2.19, "C20–N24": 1.47, "N24–C25": 1.44, "Mo1–N33": 2.03, "C29–N33": 1.46, "N33–C34": 1.45}, "bader_charge_e": -0.75, "bader_charges_e": {"Mo1": 1.36, "C2": 0.29, "N6": -1.09, "C7": 0.29, "C11": 0.28, "N15": -1.09, "C16": 0.28, "C20": 0.29, "N24": -1.08, "C25": 0.15, "C29": 0.32, "N33": -1.03, "C34": 0.34}, "work_function_eV": {"the_layer_alone": 4.85, "with_it": 3.51}, "wavenumbers_cm-1": "1060i 55 63 71 86 105 111 123 143 162 168 176 188 200 203 210 220 235 236 241 248 257 262 285 291 300 308 324 332 338 365 390 450 467 469 507 511 514 530 643 753 883 887 908 923 973 981 984 1017 1035 1041 1049 1066 1074 1077 1090 1092 1100 1103 1119 1124 1165 1170 1187 1207 1347 1355 1362 1369 1376 1379 1386 1387 1391 1396 1398 1404 1406 1411 1415 1422 1428 1430 1439 1442 1448 1452 1664 2656 2762 2771 2852 2857 2859 2882 2882 2888 2903 2908 2916 2919 2920 2940 2953 2982 3009 3011 3014 3038 3079 3093", "to_the_nearest_spectators_Å": ["H12–H(l) 2.46", "H13–H(l) 2.70", "C25–H(l) 2.82"], "structure_Å": "Mo1 0.00 0.00 2.42; C2 -0.72 2.96 2.90; H3 -1.73 2.67 2.59; H4 -0.55 4.00 2.52; H5 -0.65 2.99 4.00; N6 0.30 2.06 2.32; C7 1.59 2.45 2.92; H8 1.82 3.51 2.67; H9 2.42 1.83 2.54; H10 1.55 2.35 4.02; C11 -2.03 -2.17 3.04; H12 -3.05 -2.56 2.91; H13 -1.34 -2.91 2.61; H14 -1.82 -2.06 4.12; N15 -1.91 -0.87 2.34; C16 -3.00 -0.03 2.89; H17 -3.98 -0.40 2.51; H18 -2.91 1.02 2.55; H19 -3.03 -0.07 3.99; C20 1.52 -2.71 2.75; H21 2.20 -3.43 2.22; H22 1.81 -2.77 3.82; H23 0.50 -3.06 2.63; N24 1.71 -1.36 2.21; C25 3.10 -1.01 2.34; H26 3.60 -1.47 3.21; H27 3.82 -1.98 1.50; H28 3.29 0.07 2.37; C29 -0.62 0.54 5.31; H30 -1.46 0.98 4.76; H31 -1.04 -0.20 6.03; H32 -0.15 1.33 5.92; N33 0.35 -0.09 4.42; C34 1.46 -0.55 5.23; H35 1.15 -1.35 5.93; H36 2.29 -0.93 4.62; H37 1.86 0.27 5.85; Mo(s) -1.56 -0.92 0.14; Mo(s) 1.11 -0.89 0.18; Mo(s) 0.30 1.72 0.12; Mo(s) 3.88 -0.89 0.03; H(l) -4.68 -2.53 1.06; H(l) -1.02 -5.14 1.11; H(l) 5.35 0.07 1.04"}}, "doubts": ["Some of these results are doubtful; see the notes after them."], "notes_on_the_results": {"doubts": ["In rev-vdW-DF2 1 of 4 starts of Mo(N(CH3)2)4* on the clean face didn't stay as they were. The lowest of those became Mo(N(CH3)2)3* + N(CH3)2*, 0.15 eV above the given state, which may be short-lived."]}, "run_times": ["a search for a fragment's layers with the learned potential PET-MAD (142 atoms): 2,122 s on 16 vCPUs (AMD EPYC).", "anneals by molecular dynamics, and relaxations with a learned potential, and not DFT (108 atoms): 107 s on one shared H100.", "relaxations with a learned potential, and not DFT (108 atoms): 2 s on one shared H100.", "rev-vdW-DF2 relaxation of a slab in our DFT code, 4 runs (108 atoms): 71 to 119 s each on 16 vCPUs (AMD EPYC).", "rev-vdW-DF2 single point on a slab in our DFT code, with a search for lower electronic states, 3 runs (108 to 145 atoms): 48 to 647 s each on 16 vCPUs (AMD EPYC).", "a search for a fragment's poses with the learned potential PET-MAD (137 atoms): 849 s on 16 vCPUs (AMD EPYC).", "a search for a step's saddles with the learned potential PET-MAD, 2 runs (137 to 145 atoms): 700 to 1,920 s each on 16 vCPUs (AMD EPYC).", "a search for a fragment's poses among spectators with the learned potential PET-MAD (145 atoms): 1,046 s on 16 vCPUs (AMD EPYC).", "rev-vdW-DF2 search for a saddle and its ends in our DFT code, with the learned potential PET-MAD choosing the steps (145 atoms): 1,873 s on 16 vCPUs (AMD EPYC).", "a run of our DFT code that needed more memory (108 atoms): 444 s on 16 vCPUs (AMD EPYC).", "rev-vdW-DF2 single point on a slab in our DFT code, with a search for lower electronic states (108 atoms): 205 s on 32 vCPUs (AMD EPYC).", "r²SCAN+rVV10 single point on a slab in our DFT code, with a search for lower electronic states, 2 runs (108 to 145 atoms): 216 to 374 s each on 16 vCPUs (AMD EPYC).", "optB88-vdW single point on a slab in our DFT code, with a search for lower electronic states, 2 runs (108 to 145 atoms): 85 to 139 s each on 16 vCPUs (AMD EPYC).", "RPBE single point on a slab in our DFT code, with a search for lower electronic states, 2 runs (108 to 145 atoms): 67 to 93 s each on 16 vCPUs (AMD EPYC).", "rev-vdW-DF2 force constants of an adsorbate by finite differences in our DFT code, 7 runs (145 atoms): 1,087 to 1,861 s each on 16 vCPUs (AMD EPYC)."]}